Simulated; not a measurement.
{"series": "Monolayers of α-In₂Se₃'s type, with Se–X–S–Ga–Se from the bottom", "what_changes": "the element X", "about": "These values are gathered from the members' own records, and the series may have further members that aren't given here. A pair of members is compared in the methods that have both. The methods disagree on it if two put it in opposite orders, each by more than any stated margin, and it's otherwise too close to tell if one is within that margin. Signs are counted likewise. A percentage is null where the mean size is within the margin. Agreement between methods doesn't show that they're right.", "quantities": [{"quantity": "the size of the polarisation, in pC/m", "methods_and_checks": ["Plane-wave PAW DFT in VASP, for free-standing layers with static nuclei, each in its method's own structure. Any values in HSE06 or the RPA are instead single points on the r²SCAN+rVV10 structures. Each layer's type of structure is assumed, and it may never have been made in that form. The cell is hexagonal, with 5 atoms. In the polar form the planes are stacked as AbBcA from the bottom, so that the lower metal is fourfold and the upper one sixfold, and reversal swaps those. The polar shift is the middle anion's height over the metals' mean. A metal counts as sixfold if its second distance to that anion is under 1.38 times its first, unless both metals' are over 1.3 times and they have slid over 0.3 of the lattice constant from the stacking AbCaB. The barrier is the top of the path over the polar form, with that form's lattice held. Polarisations, energies and gaps weren't checked against measurements. r²SCAN+rVV10's polar displacements are 21% off those measured in bulk crystals."], "members": [{"member": "AlGaSSe₂ (Se–Al–S–Ga–Se from the bottom)", "note": "In r²SCAN+rVV10 and r²SCAN it's unstable, and is left out. In r²SCAN+rVV10, r²SCAN, PBEsol and LDA another form lies lower. In LDA its energies are single points with 18×18 k-points, which is finer than in most cases.", "PBEsol": 11.89, "LDA": 12.2}, {"member": "Ga₂SSe₂ (Se–Ga–S–Ga–Se from the bottom)", "note": "In r²SCAN another form lies lower. In r²SCAN its path has a deeper well, and so a climb that is greater than the barrier.", "r²SCAN+rVV10": 12.34, "r²SCAN": 12.07, "PBEsol": 11.48, "LDA": 11.85, "HSE06": 12.77}], "agreement": {"margin": 0.1, "all methods": {"on_each_member's_sign": {"agree": 2, "disagree": 0}, "on_each_pair's_order": {"agree": 1, "disagree": 0}}, "LDA against PBEsol": {"on_each_member's_sign": {"agree": 2, "disagree": 0}, "on_each_pair's_order": {"agree": 1, "disagree": 0}, "mean_difference": 0.34, "mean_absolute_difference_as_percent_of_the_mean_size": 2.9, "mean_absolute_difference_in_changes_between_members_as_percent_of_their_mean_size": 14.6}}}, {"quantity": "the barrier to uniform reversal with the lattice held, in meV per cell", "methods_and_checks": ["Plane-wave PAW DFT in VASP, for free-standing layers with static nuclei, each in its method's own structure. Any values in HSE06 or the RPA are instead single points on the r²SCAN+rVV10 structures. Each layer's type of structure is assumed, and it may never have been made in that form. The cell is hexagonal, with 5 atoms. In the polar form the planes are stacked as AbBcA from the bottom, so that the lower metal is fourfold and the upper one sixfold, and reversal swaps those. The polar shift is the middle anion's height over the metals' mean. A metal counts as sixfold if its second distance to that anion is under 1.38 times its first, unless both metals' are over 1.3 times and they have slid over 0.3 of the lattice constant from the stacking AbCaB. The barrier is the top of the path over the polar form, with that form's lattice held. Polarisations, energies and gaps weren't checked against measurements. r²SCAN+rVV10's polar displacements are 21% off those measured in bulk crystals."], "members": [{"member": "AlGaSSe₂ (Se–Al–S–Ga–Se from the bottom)", "note": "In r²SCAN+rVV10 and r²SCAN it's unstable, and is left out. In r²SCAN+rVV10, r²SCAN, PBEsol and LDA another form lies lower. In LDA its energies are single points with 18×18 k-points, which is finer than in most cases.", "PBEsol": 11.83, "LDA": 19.5}, {"member": "Ga₂SSe₂ (Se–Ga–S–Ga–Se from the bottom)", "note": "In r²SCAN another form lies lower. In r²SCAN its path has a deeper well, and so a climb that is greater than the barrier.", "r²SCAN+rVV10": 20.96, "r²SCAN": 8.78, "PBEsol": 71.47, "LDA": 88.5, "HSE06": 6.2}], "agreement": {"margin": 0.5, "all methods": {"on_each_member's_sign": {"agree": 2, "disagree": 0}, "on_each_pair's_order": {"agree": 1, "disagree": 0}}, "LDA against PBEsol": {"on_each_member's_sign": {"agree": 2, "disagree": 0}, "on_each_pair's_order": {"agree": 1, "disagree": 0}, "mean_difference": 12.4, "mean_absolute_difference_as_percent_of_the_mean_size": 29.7, "mean_absolute_difference_in_changes_between_members_as_percent_of_their_mean_size": 15.7}}}, {"quantity": "the energy with sixfold metals and the middle anion centred (AbCaB) over the polar form's, on that form's lattice, in meV per cell", "methods_and_checks": ["Plane-wave PAW DFT in VASP, for free-standing layers with static nuclei, each in its method's own structure. Any values in HSE06 or the RPA are instead single points on the r²SCAN+rVV10 structures. Each layer's type of structure is assumed, and it may never have been made in that form. The cell is hexagonal, with 5 atoms. In the polar form the planes are stacked as AbBcA from the bottom, so that the lower metal is fourfold and the upper one sixfold, and reversal swaps those. The polar shift is the middle anion's height over the metals' mean. A metal counts as sixfold if its second distance to that anion is under 1.38 times its first, unless both metals' are over 1.3 times and they have slid over 0.3 of the lattice constant from the stacking AbCaB. The barrier is the top of the path over the polar form, with that form's lattice held. Polarisations, energies and gaps weren't checked against measurements. r²SCAN+rVV10's polar displacements are 21% off those measured in bulk crystals."], "members": [{"member": "AlGaSSe₂ (Se–Al–S–Ga–Se from the bottom)", "note": "In r²SCAN+rVV10 and r²SCAN it's unstable, and is left out. In r²SCAN+rVV10, r²SCAN, PBEsol and LDA another form lies lower. In LDA its energies are single points with 18×18 k-points, which is finer than in most cases.", "PBEsol": 223.23, "LDA": 201.73}, {"member": "Ga₂SSe₂ (Se–Ga–S–Ga–Se from the bottom)", "note": "In r²SCAN another form lies lower. In r²SCAN its path has a deeper well, and so a climb that is greater than the barrier.", "r²SCAN+rVV10": 609.25, "r²SCAN": 667.04, "PBEsol": 505.4, "LDA": 486.14, "HSE06": 668.74}], "agreement": {"margin": 0.5, "all methods": {"on_each_member's_sign": {"agree": 2, "disagree": 0}, "on_each_pair's_order": {"agree": 1, "disagree": 0}}, "LDA against PBEsol": {"on_each_member's_sign": {"agree": 2, "disagree": 0}, "on_each_pair's_order": {"agree": 1, "disagree": 0}, "mean_difference": -20.4, "mean_absolute_difference_as_percent_of_the_mean_size": 5.6, "mean_absolute_difference_in_changes_between_members_as_percent_of_their_mean_size": 0.8}}}, {"quantity": "the polar shift, in Å", "methods_and_checks": ["Plane-wave PAW DFT in VASP, for free-standing layers with static nuclei, each in its method's own structure. Any values in HSE06 or the RPA are instead single points on the r²SCAN+rVV10 structures. Each layer's type of structure is assumed, and it may never have been made in that form. The cell is hexagonal, with 5 atoms. In the polar form the planes are stacked as AbBcA from the bottom, so that the lower metal is fourfold and the upper one sixfold, and reversal swaps those. The polar shift is the middle anion's height over the metals' mean. A metal counts as sixfold if its second distance to that anion is under 1.38 times its first, unless both metals' are over 1.3 times and they have slid over 0.3 of the lattice constant from the stacking AbCaB. The barrier is the top of the path over the polar form, with that form's lattice held. Polarisations, energies and gaps weren't checked against measurements. r²SCAN+rVV10's polar displacements are 21% off those measured in bulk crystals."], "members": [{"member": "AlGaSSe₂ (Se–Al–S–Ga–Se from the bottom)", "note": "In r²SCAN+rVV10 and r²SCAN it's unstable, and is left out. In r²SCAN+rVV10, r²SCAN, PBEsol and LDA another form lies lower. In LDA its energies are single points with 18×18 k-points, which is finer than in most cases.", "PBEsol": 0.336, "LDA": 0.337}, {"member": "Ga₂SSe₂ (Se–Ga–S–Ga–Se from the bottom)", "note": "In r²SCAN another form lies lower. In r²SCAN its path has a deeper well, and so a climb that is greater than the barrier.", "r²SCAN+rVV10": 0.342, "r²SCAN": 0.342, "PBEsol": 0.357, "LDA": 0.357}], "agreement": {"margin": 0.01, "all methods": {"on_each_member's_sign": {"agree": 2, "disagree": 0}, "on_each_pair's_order": {"agree": 1, "disagree": 0}}, "LDA against PBEsol": {"on_each_member's_sign": {"agree": 2, "disagree": 0}, "on_each_pair's_order": {"agree": 1, "disagree": 0}, "mean_difference": 0.0005, "mean_absolute_difference_as_percent_of_the_mean_size": 0.1, "mean_absolute_difference_in_changes_between_members_as_percent_of_their_mean_size": 4.8}}}, {"quantity": "the gap, in eV", "methods_and_checks": ["Plane-wave PAW DFT in VASP, for free-standing layers with static nuclei, each in its method's own structure. Any values in HSE06 or the RPA are instead single points on the r²SCAN+rVV10 structures. Each layer's type of structure is assumed, and it may never have been made in that form. The cell is hexagonal, with 5 atoms. In the polar form the planes are stacked as AbBcA from the bottom, so that the lower metal is fourfold and the upper one sixfold, and reversal swaps those. The polar shift is the middle anion's height over the metals' mean. A metal counts as sixfold if its second distance to that anion is under 1.38 times its first, unless both metals' are over 1.3 times and they have slid over 0.3 of the lattice constant from the stacking AbCaB. The barrier is the top of the path over the polar form, with that form's lattice held. Polarisations, energies and gaps weren't checked against measurements. r²SCAN+rVV10's polar displacements are 21% off those measured in bulk crystals."], "members": [{"member": "AlGaSSe₂ (Se–Al–S–Ga–Se from the bottom)", "note": "In r²SCAN+rVV10 and r²SCAN it's unstable, and is left out. In r²SCAN+rVV10, r²SCAN, PBEsol and LDA another form lies lower. In LDA its energies are single points with 18×18 k-points, which is finer than in most cases.", "PBEsol": 1.293, "PBEsol with spin–orbit coupling": 1.157, "LDA": 1.221}, {"member": "Ga₂SSe₂ (Se–Ga–S–Ga–Se from the bottom)", "note": "In r²SCAN another form lies lower. In r²SCAN its path has a deeper well, and so a climb that is greater than the barrier.", "r²SCAN+rVV10": 1.772, "r²SCAN": 1.824, "PBEsol": 1.388, "PBEsol with spin–orbit coupling": 1.249, "LDA": 1.313, "HSE06": 2.244}], "agreement": {"margin": 0.02, "all methods": {"on_each_member's_sign": {"agree": 2, "disagree": 0}, "on_each_pair's_order": {"agree": 1, "disagree": 0}}, "PBEsol with spin–orbit coupling against PBEsol": {"on_each_member's_sign": {"agree": 2, "disagree": 0}, "on_each_pair's_order": {"agree": 1, "disagree": 0}, "mean_difference": -0.137, "mean_absolute_difference_as_percent_of_the_mean_size": 10.3, "mean_absolute_difference_in_changes_between_members_as_percent_of_their_mean_size": 3.2}, "LDA against PBEsol": {"on_each_member's_sign": {"agree": 2, "disagree": 0}, "on_each_pair's_order": {"agree": 1, "disagree": 0}, "mean_difference": -0.0735, "mean_absolute_difference_as_percent_of_the_mean_size": 5.5, "mean_absolute_difference_in_changes_between_members_as_percent_of_their_mean_size": 3.2}}}]}